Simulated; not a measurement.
{"formula": "Y6Ge2TeSe3", "space_group": "C2/m", "property": "orbital make-up of the electronic states", "method": {"name": "r²SCAN+rVV10, with Löwdin's projections of the states", "program": "our DFT code", "known_error": "In our tests on 61 crystals, our DFT code and VASP agreed within 0.05 eV on a centre and 1 point on a share nine times in ten, but another choice of orbitals often changes a share by 10 to 60% of itself, and typically moves a centre by 0.1 eV, or by 0.3 for an early metal's d and 0.7 for a metal's p."}, "notes": ["Our DFT code projects the states on free atoms' orbitals, made orthogonal by Löwdin's method, and our own script averages over energy, so counts and shares are approximate.", "A shell's centre is the mean energy of the middle 80% of its filled states, over all its element's atoms, and its marks are the means around their 10% and 90% points. Its count includes its share of the bonds, so a formally empty shell has one too.", "Energies are from the Fermi level, and states are counted down to −17 eV. A shell may have gaps between its marks, so its centre is a mean and needn't be a level. Weight in a distant band can pull a mark far out, and the centre too.", "Densities of states are of both spins, and are converged to about 5%, except beside narrow peaks and in dips. Those at the Fermi level are averaged over about 0.1 eV, so beside a steep edge they take in its tail.", "The rest of the states lies in shells that aren't named, such as most elements' outer s, or in no orbital, as between the atoms. Most metals' empty p shells aren't projected on, so their neighbours' counts and shares take in part of that weight.", "The d shell of Y is wide enough to take in part of the neighbours' states, so its weight in the filled states and at the Fermi level can be too high.", "These states are calculated without spin–orbit coupling, which would split Se 4p and Te 5p."], "structure": {"cell": {"a": 18.032, "b": 4.143, "c": 8.331, "beta": 102.74}, "sites": [["Y", "4i", 0.1702, 0, 0.5764], ["Y", "4i", 0.1731, 0, 0.1035], ["Y", "4i", 0.493, 0, 0.7303], ["Ge", "4i", 0.333, 0, 0.6657], ["Te", "2a", 0, 0, 0], ["Se", "2c", 0, 0, 0.5], ["Se", "4i", 0.3373, 0, 0.1641]], "relaxed_in": "r²SCAN+rVV10", "starting_structure": "a calculated one from the Alexandria database"}, "values": {"filled_shells": {"Y 4d": {"electrons_per_atom": 2.0, "centre_eV": null, "lower_mark_eV": null, "upper_mark_eV": -0.6}, "Ge 4s": {"electrons_per_atom": 1.3, "centre_eV": -8.38, "lower_mark_eV": -8.8, "upper_mark_eV": -7.3}, "Ge 4p": {"electrons_per_atom": 3.3, "centre_eV": -1.93, "lower_mark_eV": -3.3, "upper_mark_eV": -1.2}, "Te 5s": {"electrons_per_atom": 1.6, "centre_eV": -12.73, "lower_mark_eV": -12.9, "upper_mark_eV": -12.3}, "Te 5p": {"electrons_per_atom": 4.5, "centre_eV": -4.33, "lower_mark_eV": -5.6, "upper_mark_eV": -3.2}, "Se 4p": {"electrons_per_atom": 4.7, "centre_eV": -4.71, "lower_mark_eV": -5.7, "upper_mark_eV": -3.5}}, "states_at_the_fermi_level_per_eV_per_atom": 0.28, "mean_states_per_eV_per_atom_in_ranges_from_the_fermi_level": {"−1.5 to 0 eV": 0.27, "−0.3 to 0 eV": 0.26, "0 to 0.3 eV": 0.28, "0 to 1.5 eV": 0.48}, "shares_at_the_fermi_level_percent": {"Y 4d": 83, "Ge 4p": 5, "Se 4p": 4, "Te 5p": 2, "the rest": 5}, "states_at_the_fermi_level_per_eV_per_atom_of_its_element": {"Y 4d": 0.46, "Ge 4s": 0.002, "Ge 4p": 0.091, "Te 5s": 0.003, "Te 5p": 0.073, "Se 4p": 0.05}}, "ground_state": {"method": "r²SCAN+rVV10", "program": "our DFT code", "energy_above_hull_meV_per_atom": 31, "magnetic_order": "none"}, "notes_on_the_results": {"notes": ["Part of Y 4d lies far down, among the s bands, which pull its lower mark down to −9.0 eV, and can pull its centre too, which comes out at −3.27 eV, so neither is given as a value.", "Within 1.5 eV of the Fermi level the density of states, per eV and atom and averaged over about 0.1 eV, is highest (0.79) at +1.45 eV. Within 1.5 eV of the Fermi level it is lowest (0.11) at −0.85 eV."]}, "run_times": {"this_property": ["Our DFT code, r²SCAN+rVV10 single point with density of states (12 atoms, 405 k-points, 2,048-point k-mesh for the density of states): 87 s on 16 vCPUs (AMD EPYC)."]}}